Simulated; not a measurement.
{"formula": "AlPaTiO6", "space_group": "P-31c", "property": "spin–orbit splittings at the band edges", "method": {"name": "r²SCAN with spin–orbit coupling", "program": "dft", "known_error": "In our tests on 11 semiconductors with no atom heavier than tellurium, r²SCAN's split-off energies were typically 5% under the measured ones (in Carrier and Wei, arXiv:cond-mat/0403409), while its gaps are usually too narrow, and its spin splittings have had only one test against measurement (Sakano et al., arXiv:1205.3005)."}, "notes": ["The bands, and so the gap, were made self-consistent with spin–orbit coupling, with no atom moved.", "The crystal has an inversion, which with time reversal keeps every level twofold, so no band's spins are split.", "Coordinates of k are in the reciprocal axes of the conventional cell.", "The remaining notes are on the crystal's structure and ground state.", "Few compounds of Pa have been made, so a missing competing phase is likelier than usual.", "Where empty 5f levels set the gap, that in r²SCAN can be far narrower than a hybrid functional's, and we haven't tested it against measurement.", "With spin–orbit coupling a gap in r²SCAN is usually too narrow, so it needn't be nearer the real one than the gap without."], "caution": "Some of these results are doubtful; see the notes after them.", "values": {"r²SCAN_gap_without_the_coupling_eV": 3.19, "r²SCAN_gap_with_the_coupling_eV": 3.06, "valence_top_at": "near k = (0.25, 0, 0)", "conduction_bottom_at": "near k = (0.67, −0.33, 0.12)", "valence_spin_splitting_meV": 0, "valence_spin_splitting_coefficient_α_eV_Å": 0, "conduction_spin_splitting_meV": 0, "conduction_spin_splitting_coefficient_α_eV_Å": 0}, "structure": {"cell": {"a": 4.975, "c": 9.522}, "sites": [["Al", "2c", "1/3", "2/3", 0.25], ["Pa", "2b", 0, 0, 0], ["Ti", "2d", "2/3", "1/3", 0.25], ["O", "12i", 0.0078, 0.358, 0.1386]], "relaxed_in": "r²SCAN", "starting_structure": "a calculated one from the Alexandria database"}, "ground_state": {"method": "r²SCAN", "program": "dft", "energy_above_hull_meV_per_atom": 14, "magnetic_order": "none"}, "notes_on_the_results": {"notes": ["Without the coupling, the conduction edge at M has three levels within 198 meV. With it, the second pair of levels there lies 108 meV higher than the first, and the third 234 meV higher. The closest fit to one threefold level has a split-off energy of 111 meV. That doesn't count as a value, since they may be unrelated f levels of Pa.", "Without the coupling, the valence edge isn't a threefold level that lies clear of the other bands, so it gets no split-off energy."]}, "run_times": {"this_property": ["r²SCAN+SOC single point with band energies (18 atoms, 48 k-points, with a search for the band edges over many further k-points): 17 s on 16 vCPUs (Intel Xeon)."]}}